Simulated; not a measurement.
{"formula": "AgScS2", "space_group": "P-3m1", "property": "self-trapping of a carrier as a small polaron", "of": {"carrier": "hole"}, "method": {"name": "r²SCAN supercell at one k-point, searched from several distortions in PBEsol, with the carrier's self-interaction avoided by taking its energy from an orbital of the distorted, neutral cell and its forces from a run with a twentieth of it", "program": "VASP 6.6.1, with our DFT code for the permittivities", "known_error": "In 34 cases in oxides and halides, of which only three were free holes, it agreed with measurement on whether a carrier traps itself."}, "notes": ["A starting distortion around a single atom was calculated for S and Ag, and for no other element.", "The remaining notes are on the crystal's structure and ground state.", "r²SCAN puts Cu's and Ag's filled d levels too high, so such a compound's gap is typically 0.6 to 1.1 eV too narrow, and can close."], "caution": "Some of these results are doubtful; see the notes after them.", "structure": {"cell": {"a": 3.718, "c": 6.434}, "sites": [["Ag", "1a", 0, 0, 0], ["Sc", "1b", 0, 0, 0.5], ["S", "2d", "1/3", "2/3", 0.2739]], "relaxed_in": "r²SCAN", "starting_structure": "a calculated one from the Open Quantum Materials Database"}, "values": {"trapping_energy_eV": 0.0}, "ground_state": {"method": "r²SCAN", "program": "our DFT code", "energy_above_hull_meV_per_atom": 0, "magnetic_order": "none"}, "notes_on_the_results": {"notes": ["The supercell has 48 atoms, and its images lie 9.8 Å apart. In that cell, at one mean-value k-point, away from Γ, VASP relaxed four starting distortions with PBEsol, in which none bound the hole, and then the likeliest of them with r²SCAN. In r²SCAN, at that k-point, the undistorted cell's highest filled orbital is 58% on S and 39% on Ag, counting only what lies within spheres about the atoms.", "No self-trapped hole was found. From the likeliest starting structure it spread too far to count as localised in both functionals, even when the forces that it exerts on the atoms were artificially increased. So the trapping energy is given as 0. A large polaron, wider than the cell, isn't ruled out.", "Another form of this crystal is 4 meV per atom lower, so this one may be unstable to a distortion that this supercell can't hold."]}, "run_times": {"this_property": ["Our DFT code, r²SCAN single point (4 atoms, 144 k-points): 7 s on 4 vCPUs (Intel Xeon).", "Our DFT code, r²SCAN DFPT Γ-point phonons, permittivity and Born charges with their ground state (4 atoms, 243 k-points, further k-points of its own for the field's response): 41 s on 4 vCPUs (AMD EPYC).", "Our DFT code, r²SCAN DFPT Γ-point phonons with their ground state (4 atoms, 972 k-points): 13 s on 16 vCPUs (AMD EPYC).", "pydefect, finite-size charge corrections: 2 s on 4 vCPUs (Intel Xeon)."]}}